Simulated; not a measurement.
{"formula": "LiHF", "space_group": "Fmmm", "property": "band gap", "method": {"name": "HSE06, without phonons or spin–orbit coupling, but for the values that name the coupling", "program": "dft"}, "notes": ["HSE06's band edges were sought on its k-mesh, at points where the ground state's bands lie at or near their edges, and where its own levels pointed to a narrower gap. So a place that symmetry doesn't fix is usually taken from those bands, and is only rough.", "Coordinates of k are in the reciprocal axes of the conventional cell."], "values": {"band_gap_eV": 9.39, "gap_type": "indirect", "valence_top_at": "near k = (0.38, 0.38, 0.87)", "conduction_bottom_at": "zone-boundary point k = (0.5, 0.5, 0.5)", "least_direct_gap_eV": 9.43, "least_direct_gap_at": "near k = (0.49, 0.49, 0.13)", "band_gap_with_spin_orbit_eV": 9.39}, "structure": {"cell": {"a": 3.862, "b": 3.882, "c": 13.316}, "sites": [["Li", "8i", 0, 0, 0.1776], ["H", "8g", 0.0965, 0, 0], ["F", "8i", 0, 0, 0.3274]], "relaxed_in": "r²SCAN+rVV10", "starting_structure": "a calculated one from the Alexandria database"}, "ground_state": {"method": "r²SCAN+rVV10", "program": "dft", "energy_above_hull_meV_per_atom": 58, "band_gap_eV": 7.91, "magnetic_order": "none"}, "notes_on_the_results": {"notes": ["Spin–orbit coupling doesn't change the gap in r²SCAN on this structure, and so is taken not to change HSE06's.", "The remaining notes are on the crystal's structure and ground state.", "The crystal's relaxation began in space group C2/m with 6 atoms in the primitive cell, and ended within 0.03 Å of the higher symmetry of space group Fmmm."], "on_the_method": {"known_error": "In our tests on 19 halides to which it gave over 6 eV, HSE06 was 2 eV narrower than the measured gap on average."}}, "run_times": {"this_property": ["HSE06 single point with band energies (6 atoms, 147 k-points, bands at 7 k-points): 6 s on 16 vCPUs (Intel Xeon).", "r²SCAN single point, 2 runs (6 atoms): 5 s (180 k-points) and 9 s (800 k-points) on 4 vCPUs (Intel Xeon).", "r²SCAN single point with band energies, 3 runs (6 atoms, 180 k-points): from 5 s (bands at 15 k-points) to 8 s (bands at 339 k-points) on 4 vCPUs (Intel Xeon), summing to 19 s.", "r²SCAN+SOC single point with band energies (6 atoms, 180 k-points, with a search for the band edges over many further k-points): 4 s on 16 vCPUs (Intel Xeon).", "Together these used 4.9 vCPU-minutes.", "Of these, the runs added for a study of the band edges with spin–orbit coupling (methods run: r²SCAN, r²SCAN+SOC) used 3.3 vCPU-minutes.", "A calculation may also rest on runs that weren't added for it."]}}